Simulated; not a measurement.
{"formula": "Sc2Co3Si4", "space_group": "Cmce", "property": "optical response and colour of a metal", "method": {"name": "r²SCAN", "program": "dft", "known_error": "In our tests on 21 metals, its reflectance near 633 nm missed the measured one by 4 percentage points in the median, but by 19 to 28 in copper, TiN and AuAl₂, and in an earlier test by 38 in VN."}, "notes": ["The spectrum is that of independent particles, without local fields or spin–orbit coupling. The free electrons' damping isn't calculated, but taken as 0.1 eV. The transitions between bands are smeared by 0.1 eV, and their lifetimes, which would smooth peaks and dips, are left out.", "A reflectance is a flat surface's at normal incidence, and the colour is that of its mirror reflection in daylight. They and ε are means over polarisations. The film is free-standing and has that mean ε, and the sunlight is AM1.5G. The sphere is far smaller than the wavelength, and a value for a range is a mean over photon energy.", "The lowest plasmon is taken as the first energy at which ε₁ rises through zero with an ε₂ under 2, or under 5 if that zero is sharp. The strongest peak of energy loss can lie far higher. Over 8 eV ε₁ often grazes zero, so the plasmon can be many eV wide, and another zero could have counted. Its energy hasn't been tested against measurement.", "The remaining notes are on the crystal's structure and ground state.", "r²SCAN puts the magnetic metals Cr, Fe and Co too low in energy beside many of their compounds, so one that has been made can seem unstable, most of all where that element is among its competing phases."], "values": {"unscreened_plasma_energy_of_free_electrons_eV": 3.05, "least_unscreened_plasma_energy_over_polarisations_eV": 2.71, "polarisation_of_plasmon_and_onset": "along c", "lowest_plasmon_eV": 19.22, "interband_onset_eV": null, "reflectance_percent": {"450 nm": 44, "550 nm": 46, "633 nm": 49, "650 nm": 50}, "permittivity_at_633_nm": {"ε1": 2.1, "ε2": 16}, "interband_ε2": {"0.5 eV": 56, "0.75 eV": 41, "1 eV": 32, "1.25 eV": 28, "1.5 eV": 21, "2 eV": 16, "3 eV": 12, "5 eV": 11}, "colour_CIELAB": {"L*": 74, "a*": 1, "b*": 3, "C*": 3}, "sunlight_absorbed_by_an_opaque_piece_percent": 47, "daylight_through_a_10_nm_film_percent": 29, "width_of_hyperbolic_range_eV": 0.0, "absorption_of_a_small_sphere_in_water_um2_per_um3": {"400 to 700 nm": 15, "700 to 1350 nm": 5.6}, "mean_interband_ε2_from_800_to_2500_nm": 34}, "structure": {"cell": {"a": 5.165, "b": 13.651, "c": 6.73}, "sites": [["Sc", "8f", 0, 0.1077, 0.3995], ["Co", "4a", 0, 0, 0], ["Co", "8e", 0.25, 0.267, 0.25], ["Si", "8e", 0.25, 0.4351, 0.25], ["Si", "8f", 0, 0.1798, 0.0188]], "relaxed_in": "r²SCAN", "starting_structure": "a calculated one from the Alexandria database"}, "ground_state": {"method": "r²SCAN", "program": "dft", "energy_above_hull_meV_per_atom": 44, "magnetic_order": "none"}, "notes_on_the_results": {"notes": ["The free electrons' plasma energy is 3.05 eV (2.7 along a, 3.0 along b and 3.4 along c). The plasmon is given for light polarised along c, where the crystal conducts best. That polarisation's ε₁ first rises through zero at 2.10 eV, but with an ε₂ of 13 that is too damped to count as a plasmon. The lowest zero that is sharp, or has little loss, is the plasmon at 19.22 eV.", "For light polarised along c, the ε₂ of the transitions between bands is already over 1 at 0.3 eV, the lowest energy that is looked at, so no onset is given. A clear window, in which it stays under 1 just above the plasmon, is looked for only where the plasmon lies under 5 eV.", "At 633 nm, by axis, ε is 5.9 + 16i along a, 2.3 + 19i along b and −2.0 + 14i along c. Depending on the polarisation, it reflects 45% along a, 51% along b and 51% along c, a contrast of 6 points.", "The absorption of a small sphere of it in water has no strong, clear peak between 0.5 and 5 eV, but rises to 43 μm² per μm³ by 5 eV. The sphere's plasmon needs ε₁ near −3.5 and a small ε₂.", "From 0.60 eV to 2.10 eV, ε₁ is negative for one polarisation and positive for another, and that is the widest of several such stretches. But to count as hyperbolic it has to be larger in size than ε₂ in both, and no such range is 0.05 eV wide. Within that stretch it comes nearest at 1.11 eV, where ε is 13 + 27i along a, 5.7 + 27i along b and −17 + 35i along c."]}, "run_times": {"this_property": ["r²SCAN single point with independent-particle optics (18 atoms, 300 k-points, 215 bands, k·p interpolation between the k-points): 76 s on 16 vCPUs (AMD EPYC)."]}}